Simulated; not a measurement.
{"formula": "ZnAl2Se4", "space_group": "Pm", "property": "orbital make-up of the electronic states", "method": {"name": "r²SCAN+rVV10, with Löwdin's projections of the states", "program": "our DFT code", "known_error": "In our tests on 61 crystals, our DFT code and VASP agreed within 0.05 eV on a centre and 1 point on a share nine times in ten, but another choice of orbitals often changes a share by 10 to 60% of itself, and typically moves a centre by 0.1 eV, or by 0.3 for an early metal's d and 0.7 for a metal's p."}, "notes": ["Our DFT code projects the states on free atoms' orbitals, made orthogonal by Löwdin's method, and our own script averages over energy, so counts and shares are approximate.", "A shell's centre is the mean energy of the middle 80% of its filled states, over all its element's atoms, and its marks are the means around their 10% and 90% points. Its count includes its share of the bonds, so a formally empty shell has one too.", "In our tests against measurement (in arXiv:1505.05245 and arXiv:2007.11150), r²SCAN put the d states of Zn and Cd 1.6 to 3.2 eV too high.", "Energies are from the valence-band top, and states are counted down to −17 eV. A shell may have gaps between its marks, so its centre is a mean and needn't be a level. Weight in a distant band can pull a mark far out, and the centre too.", "The shares of the highest filled and the lowest empty state are means over any states that are degenerate with them. Those within 0.3 eV can differ, since a flatter band nearby can outweigh that state.", "These states are calculated without spin–orbit coupling, which would split Se 4p.", "The remaining notes are on the crystal's structure and ground state.", "The gap in r²SCAN+rVV10 is typically 20 to 30% too narrow, by our tests."], "caution": "Some of these results are doubtful; see the notes after them.", "structure": {"cell": {"a": 6.404, "b": 3.826, "c": 6.822, "beta": 90.28}, "sites": [["Zn", "1a", 0, 0, 0], ["Al", "1b", 0.0102, 0.5, 0.4813], ["Al", "1b", 0.4619, 0.5, 0.8029], ["Se", "1a", 0.3794, 0, 0.0054], ["Se", "1a", 0.8464, 0, 0.3257], ["Se", "1b", 0.3711, 0.5, 0.4766], ["Se", "1b", 0.854, 0.5, 0.8124]], "relaxed_in": "r²SCAN+rVV10", "starting_structure": "a calculated one from the Materials Project"}, "values": {"filled_shells": {"Zn 3d": {"electrons_per_atom": 10.0, "centre_eV": -7.46, "lower_mark_eV": -7.6, "upper_mark_eV": -7.0}, "Al 3p": {"electrons_per_atom": 1.7, "centre_eV": null, "lower_mark_eV": null, "upper_mark_eV": -2.3}, "Se 4p": {"electrons_per_atom": 4.7, "centre_eV": -3.21, "lower_mark_eV": -6.0, "upper_mark_eV": -1.2}}, "shares_within_0.3_eV_of_the_valence_band_top_percent": {"Se 4p": 94, "Al 3p": 4, "the rest": 2}, "shares_within_0.3_eV_of_the_conduction_band_bottom_percent": {"Al 3p": 22, "Se 4p": 11, "the rest": 67}, "shares_of_the_highest_filled_state_percent": {"Se 4p": 95, "Al 3p": 3, "the rest": 2}, "shares_of_the_lowest_empty_state_percent": {"Se 4p": 10, "Al 3p": 6, "the rest": 84}}, "ground_state": {"method": "r²SCAN+rVV10", "program": "our DFT code", "energy_above_hull_meV_per_atom": 53, "magnetic_order": "none"}, "notes_on_the_results": {"notes": ["Part of Al 3p lies far down, among the s bands, which pull its lower mark down to −13.8 eV, and can pull its centre too, which comes out at −6.50 eV, so neither is given as a value.", "The rest of the states lies in shells that aren't named, such as most elements' outer s, or in no orbital, as between the atoms. At the conduction-band bottom it is so large that the named shells are a poor description. Most metals' empty p shells aren't projected on, so their neighbours' counts and shares take in part of that weight.", "The remaining notes are on the crystal's structure and ground state.", "The crystal lies 53 meV per atom above another structure of this formula, a measured one (COD 1537366) in space group I-4."]}, "run_times": {"this_property": ["Our DFT code, r²SCAN+rVV10 single point with density of states (7 atoms, 112 k-points, 1,080-point k-mesh for the density of states): 29 s on 16 vCPUs (Intel Xeon)."]}}